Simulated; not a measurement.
{"material": "amorphous ZrO₂", "defect": "interstitial Br", "method": "These results are calculated by density functional theory, in the hybrid HSE06 unless a key names another functional. The film is modelled by 6 periodic cells, with no surface, which were chosen from 12 for a low energy and a wide gap. First the learned potential PET-MAD-S 1.6 quenched them from the melt at about 70 K/ps, with springs to keep hot anions from pairing. r²SCAN then aged each by keeping whichever of over 100 local disturbances lowered it, and r²SCAN+rVV10 relaxed it to zero stress. Plain r²SCAN then relaxed its atoms once more. Each site is a random hollow of a cell. The film only relaxes about the defect, and isn't melted or annealed with it, so an impurity that was there during growth may be bonded otherwise. The search can move the defect by a bond or more, and to another place at each charge. Our plane-wave PAW DFT code relaxed each charge at fixed volume and spin, first in r²SCAN (500 eV) from distorted starts and from the neighbouring charges' structures, and then in HSE06 (450 eV) from the best of those, at Γ. Spin–orbit coupling and zero-point motion are left out. Charged cells have Kumagai and Oba's correction, and vertical levels that of Gake et al., both in our own code, with the film's dielectric constants from perturbation theory in r²SCAN, at Γ in one to three of its cells.", "known_error": "In our tests, mostly on vacancies, H and main-group guests in oxides and nitrides, a site's thermodynamic level in HSE06 moved by 0.05 eV in VASP at the same structures (root mean square), by 0.2 in a cell four times as large, and by 0.2 with 60% more starts, which moved a mean of six sites by 0.1. Most hardly moved, and a few by 1 eV or more. Those starts moved HSE06's vertical levels by 0.4 eV, and formation energies in both HSE06 and r²SCAN by 0.2, apart from two sites in Si₃N₄. Where we compared them, HSE06's gaps of such cells lay from about 1.5 eV under measured ones (SiO₂ and AlN) to about 1 over (Nb₂O₅), so whether a level near an edge is in a real film's gap isn't settled.", "check_against_measurements": "In HSE06, eleven vertical levels in amorphous oxides were 0.9 eV from measured absorption, photoemission and detrapping energies (root mean square), which misses our bar of 0.6, though an absorption also has the attraction that these leave out. The error in a change was 1.2 eV, against 2.1 for predicting none. HSE06's thermodynamic levels in two silicate glasses failed against redox potentials in melts: under 80% of pairs were in order, and changes were worse than predicting none. A melt compensates each charge and these cells don't, and the errors follow the defect's charge, by about 1 eV for each unit.", "definitions": "A level is the Fermi level at which two relaxed charges are equal in energy, whatever barrier lies between them. A vertical level keeps the atoms of its first charge, and has no attraction between electron and hole. Each method's edges are its own highest filled and lowest empty levels of the same cell with nothing added. They can be tail states, and they and the film's own traps can lie on the miscoordinated atoms that a fast quench leaves. U is the level at which a charge gains an electron less that at which it loses one. It is given only at sites where every carrier is on or beside the defect, so its mean needn't be the difference of the mean levels. A carrier counts as spread if under about half of it lies in a sphere of 15 atoms' volume. So small a cell can't hold a shallow, hydrogen-like state. A state with no unpaired electron is spin-restricted. Each method has its own state of each charge, which is the lowest that it found, except that one with a spread carrier has to be 0.7 eV lower to count, and one with a carrier trapped elsewhere 0.5 eV. Charges that weren't tried can be lower, as the film itself can trap further carriers. A bond is any contact within 0.45 Å of the covalent radii's sum that no third atom bridges at over 80°. Formation energies have the Fermi level at the method's own valence edge, and exchange atoms with solid Br₂. They leave out what the glass itself gained, where undoing the defect shows a gain. An atom's spin or share is that in its Voronoi cell.", "charges_tried": ["+1", "0", "−1"], "site": "5 of 6", "place_angstrom": [4.95, 8.99, 5.89], "the_host_cells_atoms_by_number_of_bonds_in_r2scan": {"O": {"2": 2, "3": 42, "4": 27, "5": 1}, "Zr": {"5": 1, "6": 13, "7": 16, "8": 6}}, "structure_before_relaxing_made_from_the_r2scan_host": {"lattice_angstrom": [[11.204, 0.225, 0.148], [0.222, 10.818, -0.21], [0.147, -0.21, 11.094]], "positions_angstrom": {"O1": [10.89, 10.2, 6.5], "O2": [0.36, 4.47, 8.98], "O3": [2.7, 1.7, 4.26], "O4": [1.97, 10.28, 7.81], "O5": [10.08, 2.82, 10.54], "O6": [5.48, 2.83, 4.78], "O7": [5.04, 0.45, 3.21], "O8": [6.17, 8.89, 4.09], "O9": [1.92, 9.09, 10.5], "O10": [4.14, 3.15, 9.76], "O11": [0.84, 1.11, 2.37], "O12": [7.77, 1.85, 2.73], "O13": [2.63, 1.55, 0.39], "O14": [1.19, 3.8, 0.32], "O15": [4.67, 7.08, 9.78], "O16": [3.24, 2.9, 6.46], "O17": [1.28, 7.68, 4.29], "O18": [2.52, 5.21, 7.84], "O19": [7.47, 0.06, 6.06], "O20": [2.7, 5.44, 1.47], "O21": [10.28, 1.81, 4.56], "O22": [6.87, 7.38, 0.7], "O23": [0.3, 4.13, 6.04], "O24": [10.19, 2.56, 7.76], "O25": [10.8, 9.93, 1.43], "O26": [4.38, 7.54, 1.71], "O27": [7.12, 6.85, 3.22], "O28": [11.03, 7.25, 10.78], "O29": [4.79, 0.23, 5.97], "O30": [9.69, 4.94, 4.52], "O31": [9.7, 10.87, 9.05], "O32": [9.7, 5.46, 0.85], "O33": [10.07, 2.91, 2.05], "O34": [9.14, 7.84, 1.9], "O35": [2.51, 10.11, 5.38], "O36": [2.15, 5.13, 4.26], "O37": [9.0, 8.88, 10.55], "O38": [9.23, 0.97, 0.76], "O39": [6.36, 2.26, 7.9], "O40": [8.51, 8.19, 6.68], "O41": [6.8, 10.05, 9.03], "O42": [8.43, 10.26, 3.4], "O43": [9.81, 7.74, 4.38], "O44": [4.18, 0.34, 8.48], "O45": [7.2, 5.64, 5.64], "O46": [0.42, 6.78, 6.59], "O47": [3.89, 7.79, 4.62], "O48": [4.35, 9.53, 10.66], "O49": [1.83, 1.82, 8.64], "O50": [10.95, 10.18, 3.94], "O51": [1.6, 7.66, 1.62], "O52": [2.91, 10.03, 2.82], "O53": [8.48, 4.42, 7.31], "O54": [7.82, 2.66, 5.45], "O55": [4.72, 5.53, 3.45], "O56": [4.66, 5.13, 5.95], "O57": [5.74, 7.42, 6.9], "O58": [7.32, 7.23, 9.29], "O59": [0.99, 1.46, 6.32], "O60": [2.79, 7.69, 7.61], "O61": [0.53, 0.34, 10.2], "O62": [7.14, 1.96, 10.75], "O63": [0.31, 8.46, 8.47], "O64": [6.81, 9.99, 0.74], "O65": [9.6, 6.25, 8.82], "O66": [7.54, 4.67, 2.09], "O67": [2.15, 6.25, 10.26], "O68": [5.98, 4.94, 8.21], "O69": [3.77, 3.03, 2.38], "O70": [11.19, 6.23, 2.79], "O71": [7.97, 4.44, 10.28], "O72": [5.27, 4.54, 0.44], "Zr73": [6.42, 3.89, 6.37], "Zr74": [3.07, 7.94, 0.08], "Zr75": [6.74, 1.24, 4.27], "Zr76": [5.82, 5.89, 1.76], "Zr77": [6.13, 8.51, 10.31], "Zr78": [9.62, 4.12, 9.04], "Zr79": [8.42, 3.24, 0.89], "Zr80": [3.2, 1.03, 2.34], "Zr81": [0.26, 2.06, 0.53], "Zr82": [7.96, 0.06, 10.62], "Zr83": [11.11, 0.8, 8.26], "Zr84": [11.08, 8.49, 2.81], "Zr85": [0.84, 6.49, 8.65], "Zr86": [8.92, 6.85, 10.73], "Zr87": [10.99, 9.47, 10.43], "Zr88": [6.07, 3.49, 9.68], "Zr89": [9.68, 0.8, 2.75], "Zr90": [4.27, 6.28, 7.85], "Zr91": [3.67, 3.69, 4.51], "Zr92": [6.09, 0.3, 7.6], "Zr93": [0.67, 5.75, 0.69], "Zr94": [7.34, 8.83, 2.36], "Zr95": [0.93, 0.61, 4.47], "Zr96": [1.55, 3.49, 7.53], "Zr97": [9.26, 9.5, 5.44], "Zr98": [7.84, 6.55, 7.5], "Zr99": [3.29, 3.73, 0.51], "Zr100": [2.96, 0.88, 6.88], "Zr101": [2.69, -0.08, 9.9], "Zr102": [9.7, 3.31, 5.79], "Zr103": [1.42, 8.63, 6.53], "Zr104": [9.01, 5.92, 2.86], "Zr105": [5.75, 6.85, 4.9], "Zr106": [2.85, 6.77, 3.14], "Zr107": [4.32, 9.78, 4.24], "Zr108": [0.25, 5.83, 4.84], "Br109": [4.95, 8.99, 5.89]}}, "gap_in_hse06_ev": 5.26, "gap_in_r2scan_ev": 4.09, "levels": [{"charges": "+1/0", "above_valence_edge_in_hse06_ev": 3.02, "below_conduction_edge_in_hse06_ev": 2.24, "above_valence_edge_in_r2scan_ev": 2.15}, {"charges": "0/−1", "above_valence_edge_in_hse06_ev": 1.83, "below_conduction_edge_in_hse06_ev": 3.43, "above_valence_edge_in_r2scan_ev": 1.15}, {"charges": "+1/−1", "above_valence_edge_in_hse06_ev": 2.42, "below_conduction_edge_in_hse06_ev": 2.84, "above_valence_edge_in_r2scan_ev": 1.65}], "vertical_levels": [{"from_charge": "+1", "to_charge": "0", "above_valence_edge_in_hse06_ev": 5.14, "below_conduction_edge_in_hse06_ev": 0.12}, {"from_charge": "0", "to_charge": "+1", "above_valence_edge_in_hse06_ev": 1.03, "below_conduction_edge_in_hse06_ev": 4.23}, {"from_charge": "0", "to_charge": "−1", "above_valence_edge_in_hse06_ev": 4.06, "below_conduction_edge_in_hse06_ev": 1.2}], "u_by_charge_in_hse06_ev": {"0": -1.19}, "states_in_hse06": [{"charge": "+1", "unpaired_electrons": 0, "carriers": "on or beside the defect", "lowest_of_the_charges_tried_at_fermi_levels": "below 2.42 eV", "formation_energy_in_r2scan_ev": 0.16, "correction_included_in_hse06_ev": 0.27, "bonds_of_the_added_Br": "O at 1.80, Zr at 2.76, Zr at 3.06 Å", "new_bonds_between_anions": ["O57–Br109 at 1.80 Å"], "unpaired_electrons_tried_in_either_method": [0, 2], "starts": {"HSE06": 1, "r²SCAN": 15}, "largest_force_ev_per_angstrom": 0.027, "relaxed_positions_of_atoms_that_moved_over_0.15_angstrom": {"O10": [4.14, 4.0, 9.57], "O13": [2.82, 1.62, 0.3], "O18": [2.32, 5.07, 7.73], "O29": [4.86, 0.41, 5.92], "O40": [8.36, 8.18, 6.64], "O41": [6.88, 10.22, 9.09], "O57": [5.51, 7.25, 7.01], "O60": [2.64, 7.43, 7.72], "O68": [6.14, 5.01, 8.19], "O72": [5.33, 4.35, 0.55], "Zr90": [4.1, 5.79, 8.18], "Zr96": [1.38, 3.35, 7.5], "Br109": [4.95, 8.89, 7.49]}}, {"charge": "0", "unpaired_electrons": 1, "carriers": "on or beside the defect", "formation_energy_in_r2scan_ev": 2.3, "bonds_of_the_added_Br": "O at 2.17, Zr at 2.66, Zr at 3.16, Zr at 3.25 Å", "atoms_with_most_spin": [{"atom": "O57", "spin": 0.43, "from_the_added_atom_angstrom": 2.2, "bonds": "Zr at 2.12, Br at 2.17, Zr at 2.26, Zr at 2.29 Å"}, {"atom": "Br109", "spin": 0.4}], "unpaired_electrons_tried_in_either_method": [1], "starts": {"HSE06": 1, "r²SCAN": 19}, "largest_force_ev_per_angstrom": 0.014, "relaxed_positions_of_atoms_that_moved_over_0.15_angstrom": {"O10": [4.13, 3.98, 9.59], "O13": [2.79, 1.63, 0.33], "O18": [2.36, 5.09, 7.75], "O29": [4.84, 0.47, 5.92], "O41": [6.87, 10.19, 9.09], "O44": [4.19, 0.69, 8.58], "O57": [5.68, 7.03, 6.98], "O60": [2.63, 7.45, 7.74], "O68": [6.14, 4.94, 8.19], "O72": [5.33, 4.35, 0.56], "Zr90": [4.16, 5.83, 8.15], "Zr96": [1.39, 3.39, 7.49], "Br109": [4.86, 9.0, 7.4]}}, {"charge": "−1", "unpaired_electrons": 0, "lowest_of_the_charges_tried_at_fermi_levels": "above 2.42 eV", "formation_energy_in_r2scan_ev": 3.46, "correction_included_in_hse06_ev": -0.16, "bonds_of_the_added_Br": "Zr at 2.81, Zr at 2.83, Zr at 2.95, Zr at 2.96 Å", "unpaired_electrons_tried_in_either_method": [0], "starts": {"HSE06": 1, "r²SCAN": 12}, "largest_force_ev_per_angstrom": 0.016, "relaxed_positions_of_atoms_that_moved_over_0.15_angstrom": {"O10": [4.24, 2.64, 10.03], "O13": [2.49, 1.48, 0.49], "O18": [2.63, 5.05, 7.98], "O20": [2.56, 5.36, 1.56], "O26": [4.29, 7.5, 1.57], "O27": [6.97, 6.99, 3.03], "O29": [4.8, 0.48, 5.9], "O39": [6.57, 2.14, 8.06], "O40": [8.53, 8.53, 6.75], "O43": [9.66, 7.79, 4.4], "O45": [7.23, 5.31, 4.71], "O46": [0.19, 6.75, 6.61], "O47": [3.97, 7.79, 4.4], "O53": [8.55, 4.65, 7.2], "O56": [4.6, 5.26, 5.83], "O57": [6.51, 6.4, 6.76], "O60": [2.52, 7.45, 7.65], "O62": [7.17, 1.95, 10.93], "O65": [9.71, 6.24, 8.99], "O66": [7.45, 4.74, 1.96], "O68": [5.58, 4.58, 8.22], "O72": [5.08, 4.69, 0.26], "Zr73": [6.55, 4.21, 6.26], "Zr76": [5.73, 5.93, 1.63], "Zr88": [6.03, 3.31, 9.72], "Zr90": [4.28, 6.1, 7.83], "Zr97": [9.25, 9.64, 5.34], "Zr98": [8.3, 6.8, 7.56], "Zr104": [8.81, 5.93, 3.02], "Br109": [5.02, 8.67, 6.95]}}]}